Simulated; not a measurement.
{"formula": "MnP5O15", "space_group": "P2_1/m", "property": "Bader charges", "method": {"name": "r²SCAN+U+rVV10 (U = 1.7 eV on Mn), with Bader's analysis of the density", "program": "our DFT code", "known_error": "In our tests on over 100 crystals, our DFT code's and VASP's mean charges of an element differed by 0.01 e in the median, and by about 0.3 e at most, in perchlorates, where our DFT code's match a calculation with all the electrons."}, "notes": ["Sites are numbered by element in the order of the structure's list, and are given only where an element's atoms differ by 0.05 e or more.", "A Bader charge is not an oxidation state: in a salt it's usually smaller, and in an alloy it also counts how the atoms share the space.", "Our own script averages the atoms' charges, and gives any maximum of the density on a bond between two like atoms of a non-metal or metalloid to those atoms.", "The remaining notes are on the crystal's structure and ground state.", "In our tests on oxides, the gap in r²SCAN with a U missed measured ones by 0.5 eV on average, and was about as often too wide as too narrow.", "r²SCAN+U+rVV10 can choose the wrong magnetic order, or give one to a crystal that really has none."], "caution": "The crystal's structure or ground state is in some doubt; see the notes after the results.", "structure": {"cell": {"a": 4.934, "b": 13.309, "c": 8.734, "beta": 102.53}, "sites": [["Mn", "2a", 0, 0, 0], ["P", "2e", 0.0255, 0.25, 0.4915], ["P", "4f", 0.1521, 0.0705, 0.682], ["P", "4f", 0.5007, 0.1398, 0.9794], ["O", "2e", 0.3158, 0.25, 0.465], ["O", "2e", 0.4463, 0.25, 0.0329], ["O", "2e", 0.8376, 0.25, 0.3312], ["O", "4f", -0.0229, 0.0263, 0.7898], ["O", "4f", 0.038, 0.6599, 0.4034], ["O", "4f", 0.1899, 0.623, -0.0193], ["O", "4f", 0.2837, 0.0064, 0.5859], ["O", "4f", 0.3388, 0.0697, 0.062], ["O", "4f", 0.3891, 0.1397, 0.799]], "relaxed_in": "r²SCAN+U+rVV10 (U = 1.7 eV on Mn)", "starting_structure": "a calculated one from the Alexandria database"}, "values": {"mean_charges_e": {"Mn": 2.15, "P": 3.87, "O": -1.43}, "charges_of_unlike_sites_e": {"P1": 3.86, "P2": 3.84, "P3": 3.9, "O1": -1.18, "O2": -1.58, "O3": -1.12, "O4": -1.38, "O5": -1.58, "O6": -1.4, "O7": -1.45, "O8": -1.4, "O9": -1.59}, "mean_basin_volumes_Å3": {"Mn": 6.5, "P": 2.9, "O": 16.4}}, "ground_state": {"method": "r²SCAN+U+rVV10", "program": "our DFT code", "energy_above_hull_meV_per_atom": 107, "magnetic_order": "ferromagnetic", "kind_of_order_is_decided_in_this_method": false}, "notes_on_the_results": {"notes": ["The basins leave out 5% of the cell, where the density is under 0.001 electrons per bohr³.", "The remaining notes are on the crystal's structure and ground state.", "The crystal's relaxation moved far from the starting structure.", "The magnetic order is undecided, since the lowest states are too close to rank with confidence."]}, "run_times": {"this_property": ["Our DFT code, r²SCAN+U+rVV10 single point with Bader charges (42 atoms, 80 k-points, spin-polarised): 2.1 min on 16 vCPUs (AMD EPYC)."]}}